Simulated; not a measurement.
{"step": "Zn(C2H5)* + WBr5* → Zn(C2H5)Br* + WBr4*", "face": "W(110)", "about": "Part of a network of reactions for the thermal atomic layer deposition of W on itself. The slab was cut from the crystal at rev-vdW-DF2's lattice (a = 3.172 Å), and is 6.7 Å thick, with its lowest 50% of atoms held. In rev-vdW-DF2's tests of this slab with Cl, CO and an adatom, a finer k-mesh than the energies' moved an energy of adsorption by up to 0.04 eV (2.1%), a wider cell (where the site was the same) by 0.010 eV (0.5%), and more held layers by 0.02 eV (0.8%), where the percentages are of those energies' mean size.", "method": "Plane-wave PAW DFT in our DFT code. rev-vdW-DF2 made the structures and vibrations, from starts that learned potentials proposed, and r²SCAN+rVV10, optB88-vdW and RPBE are single points on those structures. optB88-vdW is close kin to rev-vdW-DF2, so their agreement shows little, and RPBE has no dispersion, so it binds large fragments too weakly. A star marks what is adsorbed. Each fragment is alone in its cell on a clean face, where a film that grows is crowded and rough. Energies are electronic, with no zero-point energy unless they say so. The slab is W64, with its lowest 32 atoms held, in a cell of 1.14 nm² by 25 Å, with a dipole correction. Its k-mesh is 3×3 for structures and 3×3 for energies, which are extrapolated from a Gaussian smearing of 0.2 eV. Each energy had a search for lower electronic states. rev-vdW-DF2's also tested for a magnet, and the other methods have spin only where it found one. Reactants and products are each at their lowest found, and apart, from runs that aren't among those timed here. For a metal complex that any cycle doses, a whole silane, H2, O2, O3 and N2O, that is only among the forms in which it lands from the gas.", "search": "The learned potential PET-MAD began 36 scans and 80 guesses with the bonds half made, and refined the lowest.", "known_errors": ["Against 9 binding energies of H, O and small molecules on Ru, Rh and Ir, derived from measurements, the mean absolute error was 0.33 eV (29% of the mean size) in rev-vdW-DF2, 0.49 (43%) in r²SCAN+rVV10, 0.33 (29%) in optB88-vdW and 0.29 (25%) in RPBE. In rev-vdW-DF2, all of them were too strong. RPBE's error is mostly that of NH₃ and two alkanes, which it binds too weakly or not at all. In rev-vdW-DF2, 7 differences between them of over 0.2 eV (0.61 on average) were 25% off, and 100% had the right sign. So rev-vdW-DF2 missed our pass mark (0.2 eV and 25%, with differences under 50% off and 85% right in sign). Trends between faces are barely tested. No measured case had a halogen, a precursor or a large ligand, or was on Mo or a compound.", "In all 26 whole reactions that were checked against tabulated enthalpies (of metal halides, carbonyls and RuO₄), all four methods put the way from the gaseous precursor to the film too far uphill, by a mean 1.6 to 1.9 eV a molecule (47% to 57% of the mean size). Their spread doesn't show this error, and how it's shared among the steps is unknown.", "A random 162 steps were searched again on PET-MAD alone, about three times as hard and from another seed. In rev-vdW-DF2 its top was over 0.1 eV lower (about 14% of a typical barrier) in 24, and that much higher in 11. Only 10 of the lower ones were converged saddles that lead to the products, and those were at most 0.5 eV lower.", "As a test of the program alone, VASP made r²SCAN+rVV10 single points on the same structures for 1099 steps of smaller fragments without spin. Its barriers differed from our DFT code's by a mean 0.004 eV (0.6% of their mean size), and by at most 0.03."], "outcome": "Its barrier is unknown, which doesn't show that the step is slow. The search with the potential found no path from these reactants to these products.", "notes": ["Zn(C2H5)Br* has no energy, as it relaxed to Zn(C2H5)* + Br*."], "run_times": ["a search for a fragment's poses with the learned potential PET-MAD (72 atoms): 353 s on 16 vCPUs (AMD EPYC).", "a search for a step's saddles with the learned potential PET-MAD (78 atoms): 3,338 s on 16 vCPUs (Intel Xeon)."]}